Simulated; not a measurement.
{"formula": "TaS2", "space_group": "P6_3/mmc", "property": "band gap", "method": {"name": "HSE06, without phonons or spin–orbit coupling", "program": "dft", "known_error": "In our tests HSE06 left no gap in two magnets that are measured to have one of about 1 eV or more."}, "notes": ["The calculation keeps the crystal's symmetry, so it could miss a gap that needs orbitals or charges to order, or atoms to pair.", "Spin–orbit coupling, which is left out, can open a gap in a partly filled 4d or 5d shell.", "An atomic sphere holds only a third to three quarters of a 4d or 5d ion's spin.", "The remaining notes are on the crystal's structure and ground state.", "The magnetic orders were compared without spin–orbit coupling, which is strong on Ta, and can change which is lowest."], "caution": "The crystal's structure or ground state is in some doubt; see the notes after the results.", "structure": {"cell": {"a": 3.326, "c": 13.351}, "sites": [["Ta", "2c", "1/3", "2/3", 0.25], ["S", "4e", 0, 0, 0.1334]], "relaxed_in": "r²SCAN+rVV10", "starting_structure": "a calculated one from the Materials Project"}, "values": {"band_gap_eV": 0.0, "sizes_of_the_largest_moments_within_atomic_spheres_μB": {"Ta": 0.38}}, "ground_state": {"method": "r²SCAN+rVV10", "program": "dft", "energy_above_hull_meV_per_atom": 26, "band_gap_eV": 0.0, "band_gap_with_spin_orbit_eV": 0.0, "magnetic_order": "ferromagnetic", "kind_of_order_is_decided_in_this_method": false}, "notes_on_the_results": {"notes": ["It isn't counted as a half-metal in HSE06: the minority spin has a gap of 1.09 eV, but the Fermi level lies at or beyond its upper edge.", "The remaining notes are on the crystal's structure and ground state.", "The crystal's relaxation moved far from the starting structure.", "The crystal lies 26 meV per atom above another structure of this formula, a measured one (COD 9007815) in space group P6_3/mmc too but with its atoms arranged differently.", "The magnetic order is undecided, since the lowest states are too close to rank with confidence. DFT often gives a metal weak moments that the real one lacks, so this one's may not be real.", "Spin–orbit coupling takes the ground state's largest spin moment from 0.31 to 0.18 μB."]}, "run_times": {"this_property": ["HSE06 single point with band energies, 2 runs (6 atoms, 128 k-points, bands at 5 k-points, spin-polarised): 69 to 93 s each on 16 vCPUs (AMD EPYC).", "PBEsol+U single point, 4 runs (6 atoms, 50 k-points, spin-polarised): 4 to 8 s each on 4 vCPUs (AMD EPYC), summing to 24 s.", "PBEsol+U search for the lowest filling of the orbitals (6 atoms, 50 k-points, spin-polarised, light settings): 23 s on 4 vCPUs (AMD EPYC).", "Together these used 46 vCPU-minutes."]}}